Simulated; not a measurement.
{"property": "charge levels of a point defect", "host": "hafnon, HfSiO₄", "formula": "HfSiO4", "space_group": "I4_1/amd", "defect": "F on a site of O", "symbol": "F_O", "method": "The defects' values and the gaps are calculated by DFT, and not measured. The main ones are the hybrid HSE06's, with PBE0's and r²SCAN's beside them where those were obtained. The program is the DFT code, a plane-wave PAW code, at 420 eV, with one mean-value k-point in each supercell. In every functional the cell is held at r²SCAN's lattice, and the host's sites and the distances between them are r²SCAN's. At each charge r²SCAN relaxed many starts in the small cell (sites, bonds made or broken, spins and random moves), and the best of those in the main cell. HSE06 then relaxed the best few at the charges that might be stable, with further starts where a carrier might settle on one atom. PBE0, whose gap is wider, relaxed HSE06's lowest states again. Charged cells have Kumagai and Oba's correction (Phys. Rev. B 89, 195205), by our own code, with the static permittivity. Band edges are the perfect crystal's in the same functional, a hybrid's from a coarse mesh plus r²SCAN's change to a fine one, and they aren't shifted to the measured gap. As a check of the size, r²SCAN's lowest structures were relaxed again in the large cell. There is no spin–orbit coupling, dispersion term or vibrational energy. Each run's spin is collinear and fixed. Open shells with no net spin were tried only on dangling bonds in a covalent crystal, or where some moments had turned over by themselves. Holes on separate anions were mostly tried only with parallel spins, so their net spin is undecided.", "known_error": "Against 60 measured levels of pairs, most of them in Si and none a deep one in an oxide, this method's HSE06 missed by 0.09 eV on average and by at most 0.42, so close levels or spins may be in the wrong order, and 14 of the 60 came out metastable or at or beyond a band's edge. Against 18 measured binding energies HSE06 missed by 0.21 eV on average and by at most 0.74, nearly always binding too strongly. Other functionals' values weren't checked against measurements. Levels in wide-gap oxides and nitrides are probably less sure, since they move with the share of exact exchange. The large cell moved about 95% of r²SCAN's levels and bindings by 0.09 eV or less, though it tends to move a layered host's further. Searching 61 defects again, with three times the random moves, found a lower state in HSE06 for 5 of them, by 0.2 to 0.5 eV, and at 7 of 183 stable charges.", "definitions": "Each charge has the lowest sites, shape and spin that were found for it, so a level may join states on unlike sites. Levels are thermodynamic. Stable charges, structures and unlabelled values are HSE06's. A level at or just beyond an edge is of a localised state, and may lie inside the real gap, above all where HSE06's is too narrow. Another functional's values are for the same charges, from its own valence band, and may lie outside its own gap. They're left out where no such state was obtained in it, or its lowest isn't counted. A state isn't counted if a carrier has over 30% of its weight spread on the far half of the atoms, so shallow, hydrogen-like levels are missing, and such a donor or acceptor shows as charged across the gap. Nor is one in which the host breaks down at an extreme charge, by joining its anions with more holes than the parts bring or by further atoms leaving their sites, though most that have a milder charge's shape do count, as do most pairs with v_O at +2. Such states weren't searched in full. A state's energy is its cell's less the perfect cell's, with its electrons exchanged at the valence band's top and no reservoir for its atoms. Its nearest atoms are in Å from its middle. An atom's moment is the spin in its share of the cell, which can be a neighbour's dangling bond's. A small v is a vacancy.", "notes_with_values_in_HSE06_unless_they_name_another_method": ["Some of these results are doubtful; see the notes after them."], "band_gap_eV": {"HSE06": 7.24, "PBE0": 8.02, "r2SCAN": 6.0}, "stable_charges_in_HSE06": [1, -1], "charge_transition_levels": [{"transition": "(+1/-1)", "above_valence_band_eV": {"HSE06": 5.47, "PBE0": 5.87, "r2SCAN": 4.65, "r2SCAN_in_the_large_cell": 4.65}, "below_conduction_band_in_HSE06_eV": 1.77}], "levels_of_metastable_charges_between": [{"transition": "(+1/0)", "above_valence_band_eV": {"HSE06": 6.21, "r2SCAN": 5.32}, "below_conduction_band_in_HSE06_eV": 1.03}, {"transition": "(0/-1)", "above_valence_band_eV": {"HSE06": 4.73, "r2SCAN": 3.98}, "below_conduction_band_in_HSE06_eV": 2.51}], "states": [{"method": "HSE06", "charge": 1, "stable_for_fermi_levels_eV": [0.0, 5.47], "net_spin_μB": 0, "structure": "One F lies on a 3-fold site of O, with 1 Si at 1.67 Å and 2 Hf at 2.30 to 2.54 Å.", "energy_eV": {"HSE06": -243.788}, "of_which_Kumagai_Oba_correction_eV": 0.138, "nearest_atoms": ["F 0.00 0.00 0.00", "Si 0.00 -1.35 -0.98", "Hf 0.00 2.22 0.58", "O 0.00 -2.39 0.22", "Hf 0.00 -1.28 2.19", "O 0.00 0.85 2.42", "O 1.22 -1.24 -1.99", "O -1.22 -1.24 -1.99", "O -1.20 2.08 -1.30", "O 1.20 2.08 -1.30", "O -2.04 -1.19 1.65", "O 2.04 -1.18 1.65"]}, {"method": "HSE06", "charge": 0, "stable_for_fermi_levels_eV": null, "net_spin_μB": 1, "structure": "One F lies on a 3-fold site of O, with 2 Hf at 2.09 to 2.24 Å, 2 O at 2.40 to 2.47 Å and 1 Si at 2.55 Å. Of the host's other atoms, these have drawn together: Si–Si from 3.61 to 2.66 Å. Its largest moments, in μB, are 0.44 on Si.", "energy_eV": {"HSE06": -237.574}, "of_which_Kumagai_Oba_correction_eV": 0}, {"method": "HSE06", "charge": -1, "stable_for_fermi_levels_eV": [5.47, 7.24], "net_spin_μB": 0, "structure": "One Si lies between the sites, with 3 O at 1.64 to 1.66 Å and 1 Si at 2.31 Å. One F lies on a 3-fold site of O, with 2 Hf at 2.06 to 2.23 Å and 2 O at 2.39 to 2.48 Å. A 4-fold site of Si is empty, 1.04 Å from the Si and 1.75 Å from the F. Those two atoms are 2.75 Å apart.", "energy_eV": {"HSE06": -232.842}, "of_which_Kumagai_Oba_correction_eV": 0.122, "nearest_atoms": ["Si 0.00 -1.07 -0.67", "F 0.00 1.18 0.92", "O 0.00 -1.30 0.95", "O -1.21 -0.17 -1.39", "O 1.21 -0.18 -1.39", "Hf 0.00 3.21 1.27", "Hf 0.00 -0.12 2.73", "Si 0.00 -3.16 -1.64", "O -0.01 1.97 3.17", "O 0.00 -2.19 -3.04", "O -2.07 -0.08 2.33", "O -1.21 3.16 -0.65", "O 1.21 3.16 -0.65", "O 2.07 -0.09 2.33", "Hf 0.00 -0.09 -3.32", "O 1.26 -3.63 -0.62", "O -1.26 -3.63 -0.62"], "next_state_found": {"method": "HSE06", "higher_by_eV": {"HSE06": 1.0}, "net_spin_μB": 0, "structure": "One F lies between the sites, with 2 Hf at 2.14 to 2.20 Å, 5 O at 2.26 to 2.71 Å and 2 Si at 2.34 to 2.61 Å. A 3-fold site of O is empty, 1.26 Å from the F."}}], "search": {"charges_tried": [-7, -6, -5, -4, -3, -2, -1, 0, 1], "r2SCAN_relaxations_in_the_small_cell": 589, "r2SCAN_relaxations_in_the_main_cell": 55, "HSE06_relaxations": 27}, "host_crystal": {"lattice": "relaxed in r²SCAN", "primitive_cell_Å": ["3.2908 3.2908 2.9857", "-3.2908 -3.2908 2.9857", "3.2908 -3.2908 -2.9857"], "atoms_Å": ["Hf 0.0000 -1.6454 0.7464", "Hf 3.2908 -1.6454 2.2393", "Si 3.2908 -1.6454 -0.7464", "Si 0.0000 -1.6454 3.7321", "O 3.2908 -2.8605 -1.8219", "O 0.0000 -0.4302 4.8076", "O 1.2151 -1.6454 2.6566", "O 2.0756 -1.6454 0.3291", "O 0.0000 -3.7210 1.1637", "O 3.2908 0.4302 1.8219", "O -1.2151 -1.6454 2.6566", "O 4.5059 -1.6454 0.3291"], "static_permittivity_in_r2SCAN_xx_yy_zz": [11.6, 11.6, 11.6], "supercells": {"small": {"atoms": 96, "nearest_image_Å": 11.1}, "main": {"atoms": 180, "nearest_image_Å": 13.7, "matrix": [[3, 1, 1], [-1, 0, 2], [-2, -3, -2]], "k_point": [0.23, -0.23, 0.25]}, "large": {"atoms": 360, "nearest_image_Å": 15.9}}}, "notes_on_the_results": {"notes_with_values_in_HSE06_unless_they_name_another_method": ["F_O(-1) has more of the host's atoms off their sites than at +1, so its further carriers may be held by the rearranged host as much as by the defect.", "As the cell gives it, F_O would also take the charge -3 within 0.3 eV of the conduction band. That isn't counted, as those electrons may be the host's own, and so may those of any level as near to that band."]}, "run_times": ["search of many r²SCAN relaxations, four at a time, in the small cell, 9 runs (96 atoms): 1,101 to 3,999 s each on 16 vCPUs (AMD EPYC).", "r²SCAN relaxation, in the main cell, 56 runs: 76 to 539 s each on 8 vCPUs (AMD EPYC).", "HSE06 band edges, in the primitive cell (12 atoms): 20 s on 32 vCPUs (AMD EPYC).", "r²SCAN band edges, in the primitive cell, 2 runs (12 atoms): 6 to 15 s each on 32 vCPUs (AMD EPYC).", "HSE06 relaxation, in the main cell, 28 runs: 7 to 25 s each on one H100.", "r²SCAN relaxation, in the large cell, 8 runs: 5 to 22 s each on one H100.", "PBE0 relaxation, in the main cell, 8 runs: 7 to 22 s each on one H100.", "PBE0 band edges, in the primitive cell (12 atoms): 15 s on 32 vCPUs (AMD EPYC)."]}